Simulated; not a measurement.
{"material": "amorphous Si₅₄Al₂₅B₁₄Ti₇ oxide", "nominal_atomic_percent": {"Al": 8.91, "B": 4.99, "O": 64.35, "Si": 19.25, "Ti": 2.5}, "how_its_cells_were_made": "The learned potential PET-MAD-S 1.6 cooled 6 melts of about 100 atoms (starting temperature 4200 to 4500 K) at 120 K/ps, with its pressure corrected to DFT's, to 45% of their starting temperature, and then to 300 K in a few ps. VASP, in r²SCAN+rVV10 without spin, then relaxed each glass's atoms and volume at 0 K. Springs kept the hot anions from pairing. So fast a quench leaves more disorder than a real glass has, and the composition may really crystallise or unmix.", "cell": "Number 5 of 6. One cell's values scatter about the glass's.", "atoms_in_the_cell": {"Al": 9, "B": 5, "O": 65, "Si": 20, "Ti": 2}, "structure": {"method": "A learned potential's quench, last relaxed in r²SCAN+rVV10 by our DFT code.", "cubic_cell_side_angstrom": 11.291, "positions_angstrom": {"Al": [[1.37, 8.73, 1.45], [6.08, 7.99, 4.81], [1.68, 8.82, 9.21], [6.31, 11.21, 7.69], [9.33, 3.53, 4.69], [4.69, 5.0, 11.23], [7.73, 5.83, 0.16], [5.47, 9.73, 2.24], [6.02, 6.76, 2.43]], "B": [[6.69, 0.81, 1.84], [6.45, 4.73, 9.24], [8.6, 3.76, 8.46], [7.32, 1.91, 9.43], [6.31, 8.27, 0.12]], "O": [[3.69, 6.0, 10.27], [10.54, 3.13, 5.87], [11.04, 4.83, 1.67], [1.97, 1.44, 9.96], [4.81, 5.62, 1.75], [7.63, 7.63, 5.92], [7.61, 4.44, 1.21], [9.95, 3.04, 3.15], [1.78, 0.27, 3.61], [6.28, 5.36, 10.46], [7.23, 2.55, 10.65], [3.42, 2.63, 8.03], [5.38, 9.08, 0.62], [4.96, 7.07, 5.73], [4.59, 11.08, 7.04], [4.15, 10.71, 2.96], [2.94, 10.24, 5.47], [10.91, 0.18, 11.1], [5.41, 1.43, 4.33], [3.67, 5.45, 4.15], [9.58, 2.97, 0.49], [0.32, 9.77, 5.13], [5.33, 8.18, 3.13], [6.82, 10.84, 2.27], [9.13, 9.47, 10.4], [0.66, 5.1, 7.05], [1.65, 6.99, 8.67], [6.04, 9.75, 4.89], [8.67, 7.79, 8.35], [1.35, 7.03, 1.82], [7.24, 6.77, 3.74], [6.72, 0.67, 6.18], [3.79, 4.89, 6.74], [0.75, 2.72, 8.03], [7.69, 4.76, 8.71], [4.32, 3.35, 0.16], [6.86, 8.31, 10.19], [5.55, 3.01, 6.41], [5.48, 1.24, 1.32], [1.21, 5.56, 10.94], [9.03, 5.27, 4.99], [5.34, 4.18, 8.73], [9.4, 9.47, 6.47], [6.83, 7.19, 0.96], [2.0, 10.57, 1.08], [2.99, 1.43, 1.52], [8.2, 2.45, 8.5], [7.74, 2.84, 4.91], [0.57, 2.3, 1.31], [9.82, 7.75, 4.55], [11.1, 9.05, 0.78], [2.35, 6.86, 6.03], [2.35, 4.67, 1.91], [6.55, 0.86, 9.11], [6.96, 9.62, 7.6], [0.04, 7.71, 6.75], [2.81, 9.37, 8.07], [2.05, 0.53, 7.45], [7.7, 1.74, 1.83], [2.17, 8.13, 10.78], [0.22, 9.61, 9.42], [4.37, 3.28, 2.77], [8.96, 6.74, 10.7], [9.85, 4.16, 8.2], [1.93, 9.07, 3.15]], "Si": [[7.99, 2.91, 0.75], [8.14, 8.7, 7.14], [6.47, 2.09, 5.43], [1.12, 5.56, 1.3], [8.47, 8.07, 9.93], [2.77, 0.02, 2.34], [3.03, 10.6, 7.1], [10.66, 9.87, 10.78], [11.07, 3.73, 7.23], [10.57, 8.67, 5.68], [10.6, 3.26, 1.73], [2.04, 1.86, 8.39], [1.16, 6.6, 7.09], [3.72, 4.75, 2.72], [3.73, 6.09, 5.66], [4.52, 3.64, 7.44], [1.68, 10.09, 4.34], [4.35, 2.35, 1.41], [2.22, 6.57, 10.24], [8.55, 6.73, 4.77]], "Ti": [[5.0, 11.11, 5.05], [1.15, 0.99, 0.24]]}}, "density": {"method": "The volume that VASP's r²SCAN+rVV10 gave after the learned potential's quench.", "known_error": "It was 4% from the measured density (root mean square) in 45 oxide glasses and dense films.", "g_per_cm3": 2.3}, "thermal_conductivity": {"method": "Calculated by the harmonic theory of Allen and Feldman, in r²SCAN+rVV10 without spin, by our plane-wave PAW DFT code. That relaxed the cell's atoms again at its volume, to 0.003 eV/Å, and found its force constants by perturbation theory, at 500 eV and Γ. They were interpolated to 4×4×4 wavevectors, with the long-ranged forces of the Born charges. A mode's diffusivity sums its couplings to the others by the heat flux, and we gave that sum's delta function a Gaussian's standard deviation of 1.5 meV, which is four spacings of the lower half of the modes. The modes have Bose–Einstein statistics, and the structure is frozen at every temperature. Anharmonicity, the long free paths of sound waves, any electrons' heat and a film's interfaces are left out.", "known_error": "It usually reads low, and it failed its check on films. For about 55 bulk oxide glasses at room temperature, it gave a median 0.8 of the measured value, and 0.65 to 1.1 for eight in ten. About a quarter of those were measured as diffusivities, which we multiplied by our own heat capacities. For 19 oxide and nitride films the median was 0.8 too, but that range was 0.5 to 1.6, and it predicted the changes between one laboratory's films no better than assuming none. In–Zn and In–Ga–Zn oxides read 0.45 to 0.75, and no oxide of Hf or Zr could be checked. Other temperatures are nearly unchecked, and the cold values can be much lower still, as Si₃N₄'s was at 100 K.", "at_300_k_w_per_m_k": 0.871, "along_x_y_and_z_at_300_k_w_per_m_k": [0.907, 0.887, 0.819], "by_temperature_w_per_m_k": {"100 K": 0.442, "150 K": 0.609, "200 K": 0.725, "250 K": 0.809, "300 K": 0.871, "400 K": 0.955, "500 K": 1.01, "600 K": 1.04}}, "dielectric_response": {"method": "Perturbation theory in r²SCAN+rVV10 by our DFT code, on a shifted 2×2×2 mesh, with the ions' part from the harmonic modes at Γ. One soft mode can dominate that part in a cell.", "known_error": "These weren't themselves checked against measurements. In 356 oxide cells both constants were a median 2% above those of a method in VASP, whose static constant erred by about 25% against measured oxides. That one was 1.6 to 1.8 times too high for five of nine films with much La or Zr, and only 0.4 to 0.6 of the four highest measured constants, those of Nb₂O₅, SrTa₂O₆, LaLuO₃ and a bismuth borate.", "electronic_dielectric_constant": 2.31, "static_dielectric_constant": 4.75, "mean_born_charges_e": {"Al": 2.73, "B": 2.17, "O": -1.65, "Si": 3.23, "Ti": 3.49}}, "run_times": ["r²SCAN+rVV10 relaxation, perturbation theory with a field and Allen–Feldman sums in our DFT code (101 atoms): 414 s on 16 vCPUs (AMD EPYC)."]}